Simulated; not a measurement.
{"material": "monolayer GaS on VS₂", "family": "contacts to monolayer semiconductors", "design": {"channel": "GaS", "contact": "VS2", "face": null}, "system": "monolayer GaS on VS₂", "channel": "GaS", "contact": "VS₂", "contact_structure": "1T", "contact_face": "(0001)", "method": "One unstrained sheet on a slab of the contact, relaxed in r²SCAN+rVV10 by our DFT code, with 0.1 eV of Gaussian smearing, from a structure that the learned potential PET-MAD had chosen and relaxed. The free sheet's HSE06 band edges, with spin–orbit shifts from r²SCAN in VASP, are placed by the electrostatic potential at the sheet's innermost atoms. The values are the cells' weighted mean.", "check_against_measurements": {"summary": "Against published spectra of 18 monolayers on clean conductors (such as those of Bruix et al.), hole barriers were 0.20 eV off (root mean square, and 0.64 at worst), and the change from one channel to another 0.13 eV off, while three monolayer transistors' electron barriers (Xing et al. and Liu et al.) were 0.16 to 0.63 eV under the calculated ones. The change from one contact to another is much less sure: in those spectra it was 0.23 eV off, no better than predicting no change (0.20), and in devices, mostly of thicker flakes that were calculated as one sheet, it was 0.34 eV off against 0.42, a gain that rests on one laboratory's series, with only 5 of 14 large calculated changes measured at half their size or more. One more measured contact gave no result, as its relaxation didn't settle. A later comparison, with one spectrum each of MoSSe, WSSe, PtTe₂, phosphorene, arsenene and PbI₂ (such as that of Sakano et al.), was worse: their hole barriers were 0.38 eV off (0.73 for phosphorene), and a change of channel 0.41 eV, against 0.73 for predicting none. Beyond those, only the dichalcogenides of Mo and W, PtSe₂, InSe and GaSe were compared. The other properties, the metallic compounds and most of the other contacts weren't.", "properties": {"electron barrier": {"bar": "missed, with an error of 0.23 eV in a change of contact in spectra, against 0.20 for predicting no change, though it met the bar in devices and, over all the spectra, for a change of channel", "least_change_taken_as_resolved": "0.45 eV"}, "hole barrier": {"bar": "missed, with an error of 0.23 eV in a change of contact in spectra, against 0.20 for predicting no change, though it met the bar in devices and, over all the spectra, for a change of channel", "least_change_taken_as_resolved": "0.45 eV"}}, "failed": {"a barrier's change between two contacts, against spectra": "an error in a change of 0.23 eV, against a bar of 0.40 and 0.20 for predicting no change, though it beat that against devices"}}, "limits": "This is an ideal, clean and static contact to an undoped sheet, unlike a metal that is evaporated straight onto one. The free sheet's edges are moved rigidly, which leaves out the contact's screening of the gap and the mixing of their states. Barriers read from transistors can be far lower. Only pure Fe, Co and Ni have spin, and no charge density wave is looked for, though a contact's free top layer can relax into one. The sheet can shift one thin slab's work function by up to about 0.3 eV.", "definitions": "The electron barrier is the sheet's conduction edge less the Fermi level, and the hole barrier the Fermi level less its valence edge. The spacing is between the two facing planes of atoms. The work of separation parts the two without letting either relax.", "free_sheet": {"structure": "GaSe type", "lattice_A": [3.576, 3.576], "ionisation_energy_eV": 6.808, "electron_affinity_eV": 3.534}, "values": {"electron_barrier_eV": 1.924, "hole_barrier_eV": 1.351, "work_function_of_slab_underside_eV": 5.679, "vacuum_level_change_on_adding_sheet_eV": -0.221, "rigid_work_of_separation_J_per_m2": 0.253, "spacing_between_outer_planes_A": 3.355}, "cells": [{"contact_thickness": "2 layers", "contact_strains": [-0.0094, -0.0094], "area_A2": 77.52, "weight": 0.571, "values": {"electron_barrier_eV": 1.909, "hole_barrier_eV": 1.365, "work_function_of_slab_underside_eV": 5.657, "vacuum_level_change_on_adding_sheet_eV": -0.214, "rigid_work_of_separation_J_per_m2": 0.255, "spacing_between_outer_planes_A": 3.362}, "largest_force_eV_per_A": 0.006, "structure_from_learned_potential": {"cell_A": [[-1.788, 9.291, 0.0], [-7.152, -6.194, 0.0], [0.0, 0.0, 30.964]], "symbols": ["Ga", "Ga", "S", "S", "Ga", "Ga", "S", "S", "Ga", "Ga", "S", "S", "Ga", "Ga", "S", "S", "Ga", "Ga", "S", "S", "Ga", "Ga", "S", "S", "Ga", "Ga", "S", "S", "S", "S", "S", "S", "S", "S", "S", "S", "S", "V", "V", "V", "V", "V", "V", "V", "V", "V", "S", "S", "S", "S", "S", "S", "S", "S", "S", "S", "S", "S", "S", "S", "S", "S", "S", "S", "V", "V", "V", "V", "V", "V", "V", "V", "V", "S", "S", "S", "S", "S", "S", "S", "S", "S"], "positions_A": [[-8.929, -2.943, 22.874], [-8.935, -2.942, 20.423], [-8.934, -0.876, 23.954], [-8.936, -0.878, 19.352], [-10.719, 0.158, 22.874], [-10.724, 0.161, 20.424], [-10.718, 2.22, 23.964], [-10.722, 2.231, 19.352], [-7.145, 0.159, 22.881], [-7.155, 0.162, 20.436], [-7.139, 2.224, 23.962], [-7.158, 2.221, 19.349], [-8.929, 3.253, 22.886], [-8.935, 3.256, 20.438], [-8.932, 5.321, 23.963], [-8.93, 5.314, 19.351], [-3.561, 0.159, 22.879], [-3.566, 0.165, 20.433], [-3.568, 2.226, 23.955], [-3.574, 2.224, 19.341], [-5.355, 3.252, 22.868], [-5.361, 3.255, 20.417], [-5.353, 5.316, 23.953], [-5.356, 5.324, 19.343], [-7.143, 6.345, 22.877], [-7.146, 6.345, 20.431], [-7.142, 8.415, 23.951], [-7.148, 8.42, 19.376], [-1.19, 6.228, 15.974], [-3.586, 4.16, 15.986], [-0.609, 3.139, 15.975], [-5.962, 2.089, 15.977], [-2.993, 1.051, 15.98], [-0.01, 0.031, 15.997], [-5.376, -1.006, 15.945], [-4.189, 7.25, 15.981], [-6.577, 5.198, 15.977], [-1.803, 4.504, 14.512], [-4.179, 2.438, 14.516], [-1.202, 1.403, 14.527], [-6.566, 0.375, 14.492], [-3.584, -0.663, 14.498], [-2.395, 7.6, 14.527], [-5.973, -2.727, 14.493], [-4.778, 5.529, 14.518], [-7.164, 3.468, 14.525], [-7.166, -1.349, 13.041], [-2.389, 2.778, 13.06], [-6.568, -4.454, 13.056], [-4.771, 0.72, 13.044], [-1.788, -0.316, 13.059], [-7.761, 1.755, 13.056], [-4.176, -2.387, 13.045], [-2.989, 5.882, 13.06], [-5.374, 3.811, 13.062], [-1.192, 6.194, 9.925], [-3.576, 4.129, 9.925], [-0.596, 3.097, 9.925], [-5.96, 2.065, 9.925], [-2.98, 1.032, 9.925], [0.0, 0.0, 9.925], [-5.364, -1.032, 9.925], [-4.172, 7.226, 9.925], [-6.556, 5.161, 9.925], [-1.788, 4.473, 8.465], [-4.172, 2.409, 8.465], [-1.192, 1.376, 8.465], [-6.556, 0.344, 8.465], [-3.576, -0.688, 8.465], [-2.384, 7.57, 8.465], [-5.96, -2.753, 8.465], [-4.768, 5.506, 8.465], [-7.152, 3.441, 8.465], [-7.152, -1.376, 7.0], [-2.384, 2.753, 7.0], [-6.556, -4.473, 7.0], [-4.768, 0.688, 7.0], [-1.788, -0.344, 7.0], [-7.748, 1.72, 7.0], [-4.172, -2.409, 7.0], [-2.98, 5.85, 7.0], [-5.364, 3.785, 7.0]]}, "structure_after_dft": {"cell_A": [[-1.788, 9.291, 0.0], [-7.152, -6.194, 0.0], [0.0, 0.0, 30.964]], "symbols": ["Ga", "Ga", "S", "S", "Ga", "Ga", "S", "S", "Ga", "Ga", "S", "S", "Ga", "Ga", "S", "S", "Ga", "Ga", "S", "S", "Ga", "Ga", "S", "S", "Ga", "Ga", "S", "S", "S", "S", "S", "S", "S", "S", "S", "S", "S", "V", "V", "V", "V", "V", "V", "V", "V", "V", "S", "S", "S", "S", "S", "S", "S", "S", "S", "S", "S", "S", "S", "S", "S", "S", "S", "S", "V", "V", "V", "V", "V", "V", "V", "V", "V", "S", "S", "S", "S", "S", "S", "S", "S", "S"], "positions_A": [[-8.93, -2.939, 22.785], [-8.93, -2.942, 20.346], [-8.932, -0.874, 23.86], [-8.931, -0.879, 19.276], [-10.717, 0.162, 22.785], [-10.716, 0.163, 20.345], [-10.717, 2.223, 23.866], [-10.715, 2.23, 19.271], [-7.146, 0.162, 22.789], [-7.15, 0.163, 20.353], [-7.14, 2.226, 23.864], [-7.149, 2.224, 19.274], [-8.93, 3.256, 22.792], [-8.931, 3.255, 20.354], [-8.93, 5.322, 23.864], [-8.925, 5.314, 19.277], [-3.561, 0.162, 22.788], [-3.558, 0.166, 20.352], [-3.567, 2.227, 23.861], [-3.569, 2.226, 19.269], [-5.354, 3.257, 22.782], [-5.356, 3.258, 20.342], [-5.351, 5.32, 23.86], [-5.348, 5.324, 19.27], [-7.141, 6.349, 22.788], [-7.138, 6.346, 20.352], [-7.141, 8.418, 23.854], [-7.142, 8.42, 19.301], [-1.189, 6.209, 15.911], [-3.578, 4.139, 15.926], [-0.603, 3.114, 15.911], [-5.954, 2.07, 15.914], [-2.98, 1.034, 15.918], [-0.002, 0.009, 15.929], [-5.367, -1.027, 15.888], [-4.179, 7.228, 15.918], [-6.567, 5.168, 15.915], [-1.797, 4.49, 14.449], [-4.165, 2.418, 14.452], [-1.192, 1.382, 14.456], [-6.557, 0.36, 14.44], [-3.569, -0.684, 14.444], [-2.388, 7.584, 14.456], [-5.97, -2.752, 14.441], [-4.774, 5.507, 14.452], [-7.157, 3.445, 14.455], [-7.158, -1.367, 12.993], [-2.384, 2.761, 13.0], [-6.56, -4.471, 12.995], [-4.765, 0.699, 12.995], [-1.786, -0.335, 12.996], [-7.754, 1.732, 12.995], [-4.173, -2.405, 12.995], [-2.986, 5.861, 13.0], [-5.366, 3.79, 13.001], [-1.192, 6.194, 10.073], [-3.576, 4.129, 10.073], [-0.596, 3.097, 10.073], [-5.96, 2.065, 10.073], [-2.98, 1.032, 10.073], [0.0, 0.0, 10.073], [-5.364, -1.032, 10.073], [-4.172, 7.226, 10.073], [-6.556, 5.161, 10.073], [-1.788, 4.473, 8.623], [-4.172, 2.409, 8.623], [-1.192, 1.376, 8.623], [-6.556, 0.344, 8.623], [-3.576, -0.688, 8.623], [-2.384, 7.57, 8.623], [-5.96, -2.753, 8.623], [-4.768, 5.506, 8.623], [-7.152, 3.441, 8.623], [-7.152, -1.376, 7.154], [-2.384, 2.753, 7.154], [-6.556, -4.473, 7.154], [-4.768, 0.688, 7.154], [-1.788, -0.344, 7.154], [-7.748, 1.72, 7.154], [-4.172, -2.409, 7.154], [-2.98, 5.85, 7.154], [-5.364, 3.785, 7.154]]}}, {"contact_thickness": "2 layers", "contact_strains": [0.0125, 0.0125], "area_A2": 143.96, "weight": 0.429, "values": {"electron_barrier_eV": 1.943, "hole_barrier_eV": 1.331, "work_function_of_slab_underside_eV": 5.708, "vacuum_level_change_on_adding_sheet_eV": -0.23, "rigid_work_of_separation_J_per_m2": 0.25, "spacing_between_outer_planes_A": 3.346}, "largest_force_eV_per_A": 0.028, "structure_from_learned_potential": {"cell_A": [[-3.576, 12.387, 0.0], [-8.94, -9.291, 0.0], [0.0, 0.0, 30.809]], "symbols": ["Ga", "Ga", "S", "S", "Ga", "Ga", "S", "S", "Ga", "Ga", "S", "S", "Ga", "Ga", "S", "S", "Ga", "Ga", "S", "S", "Ga", "Ga", "S", "S", "Ga", "Ga", "S", "S", "Ga", "Ga", "S", "S", "Ga", "Ga", "S", "S", "Ga", "Ga", "S", "S", "Ga", "Ga", "S", "S", "Ga", "Ga", "S", "S", "Ga", "Ga", "S", "S", "S", "S", "S", "S", "S", "S", "S", "S", "S", "S", "S", "S", "S", "S", "S", "S", "V", "V", "V", "V", "V", "V", "V", "V", "V", "V", "V", "V", "V", "V", "V", "V", "S", "S", "S", "S", "S", "S", "S", "S", "S", "S", "S", "S", "S", "S", "S", "S", "S", "S", "S", "S", "S", "S", "S", "S", "S", "S", "S", "S", "S", "S", "S", "S", "V", "V", "V", "V", "V", "V", "V", "V", "V", "V", "V", "V", "V", "V", "V", "V", "S", "S", "S", "S", "S", "S", "S", "S", "S", "S", "S", "S", "S", "S", "S", "S"], "positions_A": [[-7.521, -5.89, 22.723], [-7.518, -5.89, 20.277], [-7.523, -3.82, 23.798], [-7.524, -3.818, 19.216], [-9.315, -2.79, 22.724], [-9.32, -2.791, 20.278], [-9.312, -0.721, 23.801], [-9.328, -0.729, 19.202], [-11.103, 0.31, 22.724], [-11.109, 0.309, 20.276], [-11.097, 2.376, 23.808], [-11.102, 2.369, 19.192], [-5.731, -2.786, 22.725], [-5.735, -2.78, 20.279], [-5.737, -0.718, 23.8], [-5.744, -0.716, 19.201], [-7.526, 0.312, 22.717], [-7.534, 0.314, 20.267], [-7.521, 2.377, 23.796], [-7.532, 2.374, 19.178], [-9.312, 3.404, 22.716], [-9.312, 3.404, 20.266], [-9.306, 5.469, 23.8], [-9.304, 5.475, 19.196], [-3.945, 0.309, 22.719], [-3.947, 0.313, 20.269], [-3.953, 2.375, 23.799], [-3.948, 2.368, 19.178], [-5.734, 3.403, 22.705], [-5.737, 3.406, 20.251], [-5.734, 5.466, 23.796], [-5.735, 5.474, 19.177], [-7.518, 6.502, 22.716], [-7.517, 6.507, 20.266], [-7.521, 8.565, 23.803], [-7.522, 8.582, 19.203], [-0.371, 0.303, 22.724], [-0.37, 0.303, 20.275], [-0.373, 2.372, 23.801], [-0.361, 2.365, 19.199], [-2.162, 3.397, 22.716], [-2.16, 3.394, 20.266], [-2.164, 5.466, 23.797], [-2.163, 5.46, 19.199], [-3.948, 6.502, 22.717], [-3.953, 6.501, 20.266], [-3.948, 8.564, 23.807], [-3.956, 8.568, 19.194], [-5.732, 9.601, 22.725], [-5.734, 9.606, 20.277], [-5.737, 11.665, 23.809], [-5.734, 11.668, 19.193], [-2.676, 9.308, 15.864], [-4.92, 6.988, 15.868], [-1.775, 6.221, 15.824], [-7.171, 4.662, 15.872], [-4.021, 3.897, 15.868], [-0.902, 3.133, 15.83], [-9.398, 2.337, 15.867], [-6.261, 1.55, 15.866], [-3.136, 0.785, 15.869], [-0.014, 0.024, 15.868], [-8.485, -0.77, 15.823], [-5.376, -1.556, 15.829], [-2.246, -2.317, 15.869], [-7.611, -3.855, 15.788], [-4.496, -4.637, 15.835], [-6.734, -6.94, 15.834], [-3.141, 7.506, 14.414], [-5.378, 5.176, 14.436], [-2.254, 4.409, 14.396], [-7.604, 2.848, 14.434], [-4.475, 2.083, 14.434], [-1.352, 1.305, 14.419], [-9.838, 0.533, 14.412], [-6.701, -0.24, 14.393], [-3.578, -1.022, 14.418], [-4.032, 10.594, 14.433], [-8.948, -2.561, 14.356], [-5.816, -3.348, 14.365], [-6.266, 8.267, 14.42], [-8.059, -5.666, 14.365], [-8.503, 5.936, 14.406], [-10.74, 3.62, 14.418], [-10.297, -1.262, 12.96], [-3.596, 5.697, 12.981], [-9.405, -4.375, 12.939], [-5.816, 3.37, 13.001], [-2.695, 2.591, 12.983], [-8.505, -7.487, 12.967], [-8.048, 1.057, 12.979], [-4.909, 0.28, 12.981], [-1.789, -0.505, 12.989], [-11.185, 1.82, 12.986], [-7.148, -2.041, 12.938], [-4.011, -2.824, 12.967], [-4.477, 8.794, 12.987], [-6.256, -5.162, 12.945], [-6.705, 6.459, 12.986], [-8.943, 4.13, 12.985], [-2.682, 9.29, 9.877], [-4.917, 6.968, 9.877], [-1.788, 6.194, 9.877], [-7.152, 4.645, 9.877], [-4.023, 3.871, 9.877], [-0.894, 3.097, 9.877], [-9.387, 2.323, 9.877], [-6.258, 1.548, 9.877], [-3.129, 0.774, 9.877], [0.0, 0.0, 9.877], [-8.493, -0.774, 9.877], [-5.364, -1.548, 9.877], [-2.235, -2.323, 9.877], [-7.599, -3.871, 9.877], [-4.47, -4.645, 9.877], [-6.705, -6.968, 9.877], [-3.129, 7.484, 8.441], [-5.364, 5.161, 8.441], [-2.235, 4.387, 8.441], [-7.599, 2.839, 8.441], [-4.47, 2.065, 8.441], [-1.341, 1.29, 8.441], [-9.834, 0.516, 8.441], [-6.705, -0.258, 8.441], [-3.576, -1.032, 8.441], [-4.023, 10.581, 8.441], [-8.94, -2.581, 8.441], [-5.811, -3.355, 8.441], [-6.258, 8.258, 8.441], [-8.046, -5.678, 8.441], [-8.493, 5.936, 8.441], [-10.728, 3.613, 8.441], [-10.281, -1.29, 7.0], [-3.576, 5.678, 7.0], [-9.387, -4.387, 7.0], [-5.811, 3.355, 7.0], [-2.682, 2.581, 7.0], [-8.493, -7.484, 7.0], [-8.046, 1.032, 7.0], [-4.917, 0.258, 7.0], [-1.788, -0.516, 7.0], [-11.175, 1.806, 7.0], [-7.152, -2.065, 7.0], [-4.023, -2.839, 7.0], [-4.47, 8.774, 7.0], [-6.258, -5.161, 7.0], [-6.705, 6.452, 7.0], [-8.94, 4.129, 7.0]]}, "structure_after_dft": {"cell_A": [[-3.576, 12.387, 0.0], [-8.94, -9.291, 0.0], [0.0, 0.0, 30.809]], "symbols": ["Ga", "Ga", "S", "S", "Ga", "Ga", "S", "S", "Ga", "Ga", "S", "S", "Ga", "Ga", "S", "S", "Ga", "Ga", "S", "S", "Ga", "Ga", "S", "S", "Ga", "Ga", "S", "S", "Ga", "Ga", "S", "S", "Ga", "Ga", "S", "S", "Ga", "Ga", "S", "S", "Ga", "Ga", "S", "S", "Ga", "Ga", "S", "S", "Ga", "Ga", "S", "S", "S", "S", "S", "S", "S", "S", "S", "S", "S", "S", "S", "S", "S", "S", "S", "S", "V", "V", "V", "V", "V", "V", "V", "V", "V", "V", "V", "V", "V", "V", "V", "V", "S", "S", "S", "S", "S", "S", "S", "S", "S", "S", "S", "S", "S", "S", "S", "S", "S", "S", "S", "S", "S", "S", "S", "S", "S", "S", "S", "S", "S", "S", "S", "S", "V", "V", "V", "V", "V", "V", "V", "V", "V", "V", "V", "V", "V", "V", "V", "V", "S", "S", "S", "S", "S", "S", "S", "S", "S", "S", "S", "S", "S", "S", "S", "S"], "positions_A": [[-7.465, -5.831, 22.665], [-7.459, -5.834, 20.23], [-7.466, -3.763, 23.733], [-7.467, -3.759, 19.177], [-9.26, -2.731, 22.667], [-9.265, -2.732, 20.233], [-9.258, -0.664, 23.734], [-9.269, -0.668, 19.16], [-11.05, 0.366, 22.661], [-11.056, 0.366, 20.224], [-11.041, 2.431, 23.736], [-11.043, 2.428, 19.148], [-5.676, -2.727, 22.664], [-5.674, -2.72, 20.228], [-5.682, -0.662, 23.736], [-5.685, -0.657, 19.151], [-7.471, 0.368, 22.658], [-7.475, 0.372, 20.22], [-7.466, 2.432, 23.731], [-7.473, 2.431, 19.135], [-9.255, 3.463, 22.657], [-9.253, 3.462, 20.218], [-9.249, 5.527, 23.732], [-9.245, 5.531, 19.149], [-3.891, 0.363, 22.66], [-3.889, 0.364, 20.222], [-3.894, 2.43, 23.73], [-3.888, 2.421, 19.143], [-5.68, 3.46, 22.649], [-5.68, 3.459, 20.209], [-5.679, 5.524, 23.726], [-5.676, 5.525, 19.138], [-7.464, 6.563, 22.654], [-7.459, 6.566, 20.215], [-7.465, 8.624, 23.735], [-7.465, 8.638, 19.147], [-0.315, 0.364, 22.663], [-0.312, 0.36, 20.226], [-0.315, 2.429, 23.738], [-0.303, 2.422, 19.154], [-2.102, 3.457, 22.659], [-2.101, 3.45, 20.221], [-2.108, 5.522, 23.734], [-2.105, 5.515, 19.155], [-3.892, 6.559, 22.656], [-3.895, 6.558, 20.217], [-3.894, 8.621, 23.738], [-3.898, 8.621, 19.139], [-5.677, 9.656, 22.66], [-5.676, 9.66, 20.222], [-5.68, 11.72, 23.737], [-5.676, 11.722, 19.147], [-2.58, 9.246, 15.824], [-4.946, 6.97, 15.815], [-1.774, 6.231, 15.774], [-7.071, 4.599, 15.823], [-3.976, 3.799, 15.816], [-0.933, 3.108, 15.774], [-9.415, 2.315, 15.811], [-6.25, 1.573, 15.809], [-3.045, 0.733, 15.829], [0.036, -0.082, 15.83], [-8.428, -0.88, 15.793], [-5.399, -1.573, 15.786], [-2.242, -2.304, 15.82], [-7.517, -3.92, 15.763], [-4.44, -4.745, 15.802], [-6.723, -6.934, 15.784], [-3.359, 7.529, 14.442], [-5.272, 4.891, 14.298], [-2.3, 4.622, 14.414], [-7.829, 2.879, 14.438], [-4.195, 1.972, 14.307], [-1.24, 1.024, 14.304], [-9.719, 0.244, 14.295], [-6.745, -0.032, 14.43], [-3.8, -0.985, 14.44], [-3.752, 10.484, 14.316], [-8.668, -2.67, 14.25], [-5.707, -3.636, 14.268], [-6.316, 8.481, 14.44], [-8.284, -5.632, 14.396], [-8.224, 5.828, 14.291], [-10.795, 3.828, 14.434], [-10.239, -1.35, 12.916], [-3.596, 5.731, 12.914], [-9.444, -4.388, 12.885], [-5.766, 3.282, 12.936], [-2.618, 2.535, 12.93], [-8.504, -7.459, 12.909], [-8.042, 1.076, 12.92], [-4.951, 0.262, 12.922], [-1.745, -0.59, 12.945], [-11.109, 1.758, 12.943], [-7.071, -2.107, 12.899], [-4.016, -2.796, 12.917], [-4.515, 8.78, 12.931], [-6.21, -5.246, 12.907], [-6.635, 6.406, 12.934], [-8.988, 4.116, 12.921], [-2.682, 9.29, 9.964], [-4.917, 6.968, 9.964], [-1.788, 6.194, 9.964], [-7.152, 4.645, 9.964], [-4.023, 3.871, 9.964], [-0.894, 3.097, 9.964], [-9.387, 2.323, 9.964], [-6.258, 1.548, 9.964], [-3.129, 0.774, 9.964], [0.0, 0.0, 9.964], [-8.493, -0.774, 9.964], [-5.364, -1.548, 9.964], [-2.235, -2.323, 9.964], [-7.599, -3.871, 9.964], [-4.47, -4.645, 9.964], [-6.705, -6.968, 9.964], [-3.129, 7.484, 8.534], [-5.364, 5.161, 8.534], [-2.235, 4.387, 8.534], [-7.599, 2.839, 8.534], [-4.47, 2.065, 8.534], [-1.341, 1.29, 8.534], [-9.834, 0.516, 8.534], [-6.705, -0.258, 8.534], [-3.576, -1.032, 8.534], [-4.023, 10.581, 8.534], [-8.94, -2.581, 8.534], [-5.811, -3.355, 8.534], [-6.258, 8.258, 8.534], [-8.046, -5.678, 8.534], [-8.493, 5.936, 8.534], [-10.728, 3.613, 8.534], [-10.281, -1.29, 7.093], [-3.576, 5.678, 7.093], [-9.387, -4.387, 7.093], [-5.811, 3.355, 7.093], [-2.682, 2.581, 7.093], [-8.493, -7.484, 7.093], [-8.046, 1.032, 7.093], [-4.917, 0.258, 7.093], [-1.788, -0.516, 7.093], [-11.175, 1.806, 7.093], [-7.152, -2.065, 7.093], [-4.023, -2.839, 7.093], [-4.47, 8.774, 7.093], [-6.258, -5.161, 7.093], [-6.705, 6.452, 7.093], [-8.94, 4.129, 7.093]]}}], "notes_on_the_results": {"notes": ["in the second cell, the contact's top layer has distorted, by up to 0.28 Å, as in a charge density wave that fits this cell or by the sheet's pull, while the slab's bottom was held flat, so the barriers and the step in the vacuum level include any change that this makes in the contact"]}, "run_times": ["starting structure from the learned potential PET-MAD, 2 runs (82 to 148 atoms): 57 to 68 s each on 16 vCPUs (AMD EPYC).", "r²SCAN+rVV10 relaxation in our DFT code (82 atoms): 315 s on 16 vCPUs (AMD EPYC).", "r²SCAN+rVV10 single point in our DFT code, 2 runs (82 to 148 atoms): 123 to 394 s each on 60 vCPUs (Intel Xeon).", "r²SCAN+rVV10 single points on the whole and its two parts in our DFT code (82 atoms): 77 s on 16 vCPUs (AMD EPYC).", "r²SCAN+rVV10 relaxation in our DFT code, 3 runs (148 atoms): 2,055 to 5,700 s each on 60 vCPUs (AMD EPYC, Intel Xeon).", "r²SCAN+rVV10 single points on the whole and its two parts in our DFT code (148 atoms): 318 s on 60 vCPUs (Intel Xeon)."]}